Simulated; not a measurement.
{"formula": "CuInHfS4", "space_group": "Imma", "property": "point defect", "of": {"defect": "interstitial H"}, "method": {"name": "HSE06 supercell at one k-point, with the atoms held where r²SCAN left them after a search in PBEsol, and corrected for its size", "program": "VASP 6.6.1, with our DFT code for the band gap and the permittivities, and pydefect 0.10.1 for the correction", "known_error": "Hydrogen's levels were 0.09 eV from measured ones on average in eight semiconductors."}, "notes": ["Charges from +1 to −1 were calculated, in a supercell of 56 atoms whose images lie 10.4 Å apart. There, at one mean-value k-point, away from Γ, VASP relaxed 13 defect structures with PBEsol, and then, with r²SCAN, the best at each charge that the defect held. A relaxation stops, often at its first step in the second functional, once it is predicted to gain under 4 meV more in the first or 8 meV in the second, and that gain is counted. One that runs out of steps may have up to 50 meV left. The size correction (after Kumagai and Oba) uses a static permittivity of 16 to 31 by axis, from our DFT code's perturbation theory with r²SCAN. That functional gives this crystal a direct gap of only 0.54 eV, so the permittivity is a rough one, from a coarse k-mesh that avoids the points of high symmetry.", "Only its likeliest places were calculated, so a lower one may have been missed. Only the nearest neighbours are listed, so longer bonds may be left out.", "The remaining notes are on the crystal's structure and ground state.", "r²SCAN puts Cu's and Ag's filled d levels too high, so such a compound's gap is typically 0.6 to 1.1 eV too narrow, and can close."], "caution": "Some of these results are doubtful; see the notes after them.", "values": {"host_band_gap_eV": 1.3, "stable_charges": [1, -1], "further_charges_may_be_stable": true, "transition_levels": [{"charges": "+1/-1", "above_valence_band_eV": 1.19, "below_conduction_band_eV": 0.11}]}, "structure": {"cell": {"a": 7.321, "b": 7.398, "c": 10.643}, "sites": [["Cu", "4e", 0, 0.25, 0.6203], ["In", "4a", 0, 0, 0], ["Hf", "4c", 0.25, 0.25, 0.25], ["S", "8h", 0, 0.0093, 0.2546], ["S", "8i", 0.2469, 0.25, 0.0085]], "relaxed_in": "r²SCAN", "starting_structure": "a calculated one from the Alexandria database"}, "ground_state": {"method": "r²SCAN", "program": "our DFT code", "energy_above_hull_meV_per_atom": 26, "magnetic_order": "none"}, "notes_on_the_results": {"notes": ["VASP then ran HSE06 on two of the defect's structures and on the perfect cell, with the atoms held. Those are the states that were stable in r²SCAN or might become so, and the hybrid hasn't tested any other charge. The valence-band top is the perfect cell's highest level, moved by r²SCAN's step from its k-point to the true top, and the gap of 1.3 eV is HSE06's by our DFT code. These values leave out spin–orbit coupling, which hardly changes the ground state's gap.", "As the Fermi level rises through the gap, the defect's charge goes from +1 to −1. (+1/−1) lies 1.19 eV above the valence-band top and 0.11 eV below the conduction-band bottom. It takes more than one electron at once, but there the charge 0 lies 0.10 eV higher by a hydrogen-like estimate, so near that a negative U isn't shown.", "Counting from the valence-band top, the study from r²SCAN's energies, in the same gap, has (+1/−1) at 1.15 eV.", "At a charge of +1, it has 1 S at 1.34 Å. At a charge of −1, it has 2 Hf at 1.87 Å and 2 S at 2.26 Å.", "The level (+1/−1) lies so near the conduction-band bottom that the charge −1 may not be stable."]}, "run_times": {"this_property": ["Our DFT code, r²SCAN single point (14 atoms, 45 k-points): 16 s on 4 vCPUs (Intel Xeon).", "Our DFT code, HSE06 single point (14 atoms, 4×4×4 k-mesh): 1.7 min on 16 vCPUs (Intel Xeon).", "Our DFT code, r²SCAN single point with band energies (14 atoms, 4×4×4 k-mesh, bands at 4 k-points): 14 s on 4 vCPUs (Intel Xeon).", "Our DFT code, r²SCAN DFPT permittivity and Born charges with their ground state (14 atoms, 3×3×3 k-mesh): 4.8 min on 16 vCPUs (Intel Xeon).", "Our DFT code, r²SCAN DFPT Γ-point phonons with their ground state (14 atoms, 3×3×3 k-mesh): 13 min on 16 vCPUs (Intel Xeon).", "pydefect, finite-size charge corrections, 15 runs: 2 to 3 s each on 4 vCPUs, summing to 39 s.", "Its runs, timed or not, include those on the perfect crystal, and the semilocal search for the defect's structures."]}}